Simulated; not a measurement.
{"formula": "Ba2MgWO6", "space_group": "Fm-3m", "property": "the gap in a hybrid that is tuned to an exact condition in this crystal", "method": {"name": "an optimally tuned hybrid, starting from the crystal as relaxed in r²SCAN", "program": "Our DFT code; Quantum ESPRESSO 7.5 and the patched development version 8.0dev_s227 for the tuning; Wannier90 4.0.3", "run_in": "an optimally tuned hybrid with spin–orbit coupling", "in_general": "It is a PBE-based variant of Wing et al.'s hybrid (arXiv:2012.03278). Exact exchange has a share 1/ε∞ at long range. At short range it is tuned until removing an electron from a valence Wannier function costs its level's depth. Elements beyond Ni bring spin–orbit coupling. On 16 simple solids' measured cells, ours missed measured gaps by 0.13 eV on average, 0.4 at worst, allowing for omitted zero-point motion. Quantum ESPRESSO gives the energies, Wannier90 the function, pydefect the images' term and our DFT code the bands. Our own scripts find the share and the function's level and spread, and take spin–orbit coupling and off-mesh edges from a simpler hybrid.", "caveats": ["With r²SCAN's permittivity in place of a hybrid's, this version's gaps lay 0.1 eV under the published method's on average in 16 solids, and 0.3 eV under at most."]}, "notes": ["The crystal as relaxed in r²SCAN was calculated, with no atom moved, in a hybrid based on PBE whose share of exact exchange changes smoothly with the distance between electrons, from one value to another, and is half-way at 1.3 Å. That distance, set by a range parameter of 0.2 per bohr, is held fixed. Quantum ESPRESSO and Wannier90 tuned the share, and our DFT code gave the bands.", "The share at short range was tuned on a Wannier function of the topmost isolated valence bands (18 per formula unit), the one whose mean level was highest in a first trial. Its centre is at O, and its spread is 1.55 Å².", "None of the solids behind this hybrid's stated error has an element beyond Ba, so its error here may be larger."], "structure": {"cell": {"a": 8.113}, "sites": [["Ba", "8c", 0.25, 0.25, 0.25], ["Mg", "4a", 0, 0, 0], ["W", "4b", 0.5, 0.5, 0.5], ["O", "24e", 0.262, 0, 0]], "relaxed_in": "r²SCAN", "starting_structure": "a measured one from the Crystallography Open Database"}, "values": {"band_gap_by_the_optimally_tuned_hybrid_in_eV": 4.9, "excess_of_the_least_direct_gap_over_the_band_gap_by_the_optimally_tuned_hybrid_in_eV": 0.06, "tuned_share_of_exact_exchange_at_short_range_in_%": 22, "spread_of_the_Wannier_function_that_it's_tuned_on_in_Å²": 1.55}, "notes_on_the_results": {"notes": ["At long range the share is 23.7%, the inverse of the electronic permittivity, which by perturbation theory in r²SCAN is 4.22.", "In exact theory, taking an electron out of the highest filled level costs just that level's depth. A solid's bands are too spread out to show whether a hybrid obeys this, so it is asked of the function. In a cell of 40 atoms, with 0.60 eV added for the hole's periodic images, taking the electron out cost 0.12 eV more than the depth at a share of 19%, and 0.28 eV less than the depth at a share of 29%. A straight line through those gives the tuned share, 22.0%. An error of a tenth in the images' term would move that by 1.5 points.", "Band gap in the tuned hybrid, with spin–orbit coupling: 4.90 eV, indirect, from Γ to X. The least direct gap is 4.96 eV, at X. Without the coupling the band gap is 4.92 eV."]}, "run_times": {"this_calculation": ["Our DFT code, r²SCAN DFPT permittivity and Born charges with their ground state (10 atoms, 4×4×4 k-mesh, 4×4×4 k-mesh for the field's response in a reduced basis): 62 s on 4 vCPUs (AMD EPYC).", "pydefect, image-charge correction: 2 s on 4 vCPUs (AMD EPYC).", "Our DFT code, PBE-based global hybrid single point (10 atoms, 4×4×4 k-mesh): 10 s on 16 vCPUs (Intel Xeon).", "Our DFT code, range-separated hybrid single point (10 atoms, 4×4×4 k-mesh): 7 s on 16 vCPUs (AMD EPYC).", "Our DFT code, r²SCAN+SOC single point with band energies (10 atoms, 4×4×4 k-mesh, with a search for the band edges over many further k-points): 17 s on 16 vCPUs (AMD EPYC).", "Our DFT code, PBE-based global hybrid+SOC single point (10 atoms, 4×4×4 k-mesh): 52 s on 16 vCPUs (AMD EPYC)."]}}